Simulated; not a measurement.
{"formula": "NbVIr2Ge2", "space_group": "Pm", "property": "elastic stiffness", "method": {"name": "r²SCAN, from the stresses under strains of about 1% with the atoms relaxed, at 0 K", "program": "dft", "known_error": "In our tests of r²SCAN on semiconductors and insulators without moments, the bulk modulus was typically 6% from the measured one (167 crystals), and the shear modulus 4%, mostly too high (57)."}, "notes": ["The constants are the independent ones, in Voigt's notation, with x along a and y in the plane of a and b.", "The first three moduli are a polycrystal's, as Hill's means of Reuss's and Voigt's bounds, and they give the sound speeds and the Debye temperature. The hydrostatic bulk modulus is a single crystal's, in the limit of zero pressure. The minimum conductivity is Cahill's estimate of what vibrations alone would carry in the same solid fully disordered, at high temperature, and isn't the crystal's.", "An elastically stable crystal can still have unstable vibrations.", "The values leave out spin–orbit coupling.", "The remaining notes are on the crystal's structure and ground state.", "In an intermetallic compound, boride, carbide or silicide of a transition metal, the gap in r²SCAN can be too wide as well as too narrow."], "values": {"bulk_modulus_GPa": 204, "shear_modulus_GPa": 78.2, "young_modulus_GPa": 208, "poisson_ratio": 0.33, "elastically_stable": true, "elastic_constants_GPa": {"C11": 319, "C12": 127, "C13": 165, "C22": 321, "C23": 164, "C33": 282, "C44": 94.2, "C55": 94.9, "C66": 58.2, "C15": 0.2, "C25": 0.0, "C35": -0.2, "C46": -0.4}, "density_g_per_cm3": 10.9, "hydrostatic_bulk_modulus_GPa": 204, "bulk_modulus_bounds_GPa": [204, 204], "shear_modulus_bounds_GPa": [76.0, 80.5], "universal_anisotropy_index": 0.3, "bulk_over_shear_modulus": 2.6, "young_moduli_along_x_y_z_GPa": [218, 221, 160], "linear_compressibilities_along_x_y_z_per_TPa": [1.65, 1.63, 1.63], "longitudinal_sound_speed_km_per_s": 5.31, "transverse_sound_speed_km_per_s": 2.68, "mean_sound_speed_km_per_s": 3.0, "debye_temperature_K": 347, "minimum_lattice_thermal_conductivity_W_per_m_K": 0.9}, "structure": {"cell": {"a": 8.336, "b": 4.171, "c": 12.502, "beta": 109.47}, "sites": [["Nb", "1a", 0, 0, 0], ["Nb", "1a", 0.2512, 0, 0.4968], ["Nb", "1a", 0.5024, 0, 0.9991], ["Nb", "1b", 0.1236, 0.5, 0.7464], ["V", "1a", 0.7473, 0, 0.4949], ["V", "1b", 0.3773, 0.5, 0.2491], ["V", "1b", 0.6254, 0.5, 0.7448], ["V", "1b", 0.8752, 0.5, 0.2501], ["Ir", "1a", 0.1871, 0, 0.8737], ["Ir", "1a", 0.4414, 0, 0.37], ["Ir", "1a", 0.6869, 0, 0.8681], ["Ir", "1a", 0.9324, 0, 0.3719], ["Ir", "1b", 0.0647, 0.5, 0.1296], ["Ir", "1b", 0.3194, 0.5, 0.6236], ["Ir", "1b", 0.567, 0.5, 0.1282], ["Ir", "1b", 0.8055, 0.5, 0.6177], ["Ge", "1a", 0.1261, 0, 0.2509], ["Ge", "1a", 0.3778, 0, 0.7477], ["Ge", "1a", 0.6268, 0, 0.2489], ["Ge", "1a", 0.8699, 0, 0.7425], ["Ge", "1b", 0.2524, 0.5, 0.003], ["Ge", "1b", 0.5008, 0.5, 0.4935], ["Ge", "1b", 0.7508, 0.5, 0.9976], ["Ge", "1b", 0.9964, 0.5, 0.4958]], "relaxed_in": "r²SCAN", "starting_structure": "a calculated one from the Open Quantum Materials Database"}, "ground_state": {"method": "r²SCAN", "program": "dft", "energy_above_hull_meV_per_atom": 13, "magnetic_order": "none"}, "run_times": {"this_property": ["r²SCAN relaxation in a fixed cell for the elastic constants, 9 runs (24 atoms, 120 k-points): from 60 s (2 steps) to 4.6 min (4 steps) on 16 vCPUs, summing to 22 min."]}}